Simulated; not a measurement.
{"series": "The cleavage of L1₂ crystals on (1 1 1)", "what_changes": "the crystal", "about": "These values are gathered from the members' own records, and the series may have further members that aren't given here. A pair of members is compared in the methods that have both. The methods disagree on it if two put it in opposite orders, each by more than any stated margin, and it's otherwise too close to tell if one is within that margin. Signs are counted likewise. A percentage is null where the mean size is within the margin. Agreement between methods doesn't show that they're right.", "quantities": [{"quantity": "the lowest relaxed work of separation, in J/m²", "methods_and_checks": ["The work of separation is the energy to part the crystal at a cut, per unit area, and so is the sum of the two new faces' energies. The rigid one moves the two sides apart with no atom relaxed, and the traction is its slope with the opening. r²SCAN relaxed a member in VASP 6.6.1 (a patched build), and any other functional is a single point on its structures, strained to its own lattice but for HSE06 and r²SCAN+rVV10. The main method missed its check against published measurements, most of them taken from abstracts or at second hand: Griffith's toughness was off by 64% (1.3 MPa√m) at the median of 12 measured planes of metallic crystals, and too low in 9, as plastic flow adds to the real one, and the order was right in 60% of the pairs whose measurements differ by over 30%. The plane of lowest toughness was one that is seen to cleave most readily in 36 of 47 crystals."], "members": [{"member": "Al3Sc", "r2SCAN": 2.71, "PBEsol": 2.8, "RPBE": 2.21, "r2SCAN+rVV10": 3.03}, {"member": "Ni3Si", "note": "From either of two starts, a single point for PBEsol's value kept under half the moments of the state that it repeats, so it may be another magnetic state's. From either of two starts, a single point for RPBE's value kept under half the moments of the state that it repeats, so it may be another magnetic state's. r²SCAN gave the host's atoms at the faces moments of up to 0.29 μB, though the crystal isn't a magnet. It tends to overstate metals' magnetism.", "r2SCAN": 4.29, "PBEsol": 4.57, "RPBE": 3.42, "r2SCAN+rVV10": 4.95}, {"member": "Ni3Ga", "note": "r²SCAN gives the unstrained Ni3Ga moments of up to 0.38 μB, which lower it by 22 meV an atom. It isn't a ferromagnet, so that was taken as the functional's error, and its own atoms were given no moments.", "r2SCAN": 3.67, "PBEsol": 3.85, "RPBE": 2.78, "r2SCAN+rVV10": 4.31}, {"member": "Ni3Ge", "note": "From either of two starts, a single point for PBEsol's value kept under half the moments of the state that it repeats, so it may be another magnetic state's. From either of two starts, a single point for RPBE's value kept under half the moments of the state that it repeats, so it may be another magnetic state's. r²SCAN+rVV10 gave no result. Its run crashed, or ran out of time or memory. r²SCAN gave the host's atoms at the faces moments of up to 0.33 μB, though the crystal isn't a magnet. It tends to overstate metals' magnetism.", "r2SCAN": 3.64, "PBEsol": 3.95, "RPBE": 2.84}, {"member": "Cu3Pd", "r2SCAN": 3.01, "PBEsol": 3.23, "RPBE": 2.15, "r2SCAN+rVV10": 3.62}, {"member": "Cu3Pt", "r2SCAN": 3.21, "PBEsol": 3.43, "RPBE": 2.33, "r2SCAN+rVV10": 3.85}, {"member": "Cu3Au", "r2SCAN": 2.63, "PBEsol": 2.83, "RPBE": 1.814, "r2SCAN+rVV10": 3.23}, {"member": "Ir3Ta", "r2SCAN": 5.86, "PBEsol": 6.09, "RPBE": 4.94, "r2SCAN+rVV10": 6.66}, {"member": "Pt3Ti", "r2SCAN": 3.67, "PBEsol": 3.96, "RPBE": 2.91, "r2SCAN+rVV10": 4.4}], "agreement": {"margin": 0.03, "all methods": {"on_each_member's_sign": {"agree": 9, "disagree": 0}, "on_each_pair's_order": {"agree": 31, "disagree": 2, "too_close_to_tell": 3}}, "PBEsol against r2SCAN": {"on_each_member's_sign": {"agree": 9, "disagree": 0}, "on_each_pair's_order": {"agree": 32, "disagree": 0, "too_close_to_tell": 4}, "mean_difference": 0.224, "mean_absolute_difference_as_percent_of_the_mean_size": 6.2, "mean_absolute_difference_in_changes_between_members_as_percent_of_their_mean_size": 7.1}, "RPBE against r2SCAN": {"on_each_member's_sign": {"agree": 9, "disagree": 0}, "on_each_pair's_order": {"agree": 32, "disagree": 1, "too_close_to_tell": 3}, "mean_difference": -0.811, "mean_absolute_difference_as_percent_of_the_mean_size": 22.3, "mean_absolute_difference_in_changes_between_members_as_percent_of_their_mean_size": 11.7}, "r2SCAN+rVV10 against r2SCAN": {"on_each_member's_sign": {"agree": 8, "disagree": 0}, "on_each_pair's_order": {"agree": 26, "disagree": 1, "too_close_to_tell": 1}, "mean_difference": 0.625, "mean_absolute_difference_as_percent_of_the_mean_size": 17.2, "mean_absolute_difference_in_changes_between_members_as_percent_of_their_mean_size": 12.6}}}, {"quantity": "the rigid work of separation, in J/m²", "methods_and_checks": ["The work of separation is the energy to part the crystal at a cut, per unit area, and so is the sum of the two new faces' energies. The rigid one moves the two sides apart with no atom relaxed, and the traction is its slope with the opening. r²SCAN relaxed a member in VASP 6.6.1 (a patched build), and any other functional is a single point on its structures, strained to its own lattice but for HSE06 and r²SCAN+rVV10. The main method missed its check against published measurements, most of them taken from abstracts or at second hand: Griffith's toughness was off by 64% (1.3 MPa√m) at the median of 12 measured planes of metallic crystals, and too low in 9, as plastic flow adds to the real one, and the order was right in 60% of the pairs whose measurements differ by over 30%. The plane of lowest toughness was one that is seen to cleave most readily in 36 of 47 crystals."], "members": [{"member": "Al3Sc", "r2SCAN": 2.84, "PBEsol": 2.93, "RPBE": 2.34, "r2SCAN+rVV10": 3.15}, {"member": "Ni3Si", "note": "From either of two starts, a single point for PBEsol's value kept under half the moments of the state that it repeats, so it may be another magnetic state's. From either of two starts, a single point for RPBE's value kept under half the moments of the state that it repeats, so it may be another magnetic state's. r²SCAN gave the host's atoms at the faces moments of up to 0.29 μB, though the crystal isn't a magnet. It tends to overstate metals' magnetism.", "r2SCAN": 4.31, "PBEsol": 4.59, "RPBE": 3.44, "r2SCAN+rVV10": 4.98}, {"member": "Ni3Ga", "note": "r²SCAN gives the unstrained Ni3Ga moments of up to 0.38 μB, which lower it by 22 meV an atom. It isn't a ferromagnet, so that was taken as the functional's error, and its own atoms were given no moments.", "r2SCAN": 3.73, "PBEsol": 3.91, "RPBE": 2.83, "r2SCAN+rVV10": 4.39}, {"member": "Ni3Ge", "note": "From either of two starts, a single point for PBEsol's value kept under half the moments of the state that it repeats, so it may be another magnetic state's. From either of two starts, a single point for RPBE's value kept under half the moments of the state that it repeats, so it may be another magnetic state's. r²SCAN+rVV10 gave no result. Its run crashed, or ran out of time or memory. r²SCAN gave the host's atoms at the faces moments of up to 0.33 μB, though the crystal isn't a magnet. It tends to overstate metals' magnetism.", "r2SCAN": 3.71, "PBEsol": 3.99, "RPBE": 2.88}, {"member": "Cu3Pd", "r2SCAN": 3.04, "PBEsol": 3.26, "RPBE": 2.17, "r2SCAN+rVV10": 3.66}, {"member": "Cu3Pt", "r2SCAN": 3.23, "PBEsol": 3.44, "RPBE": 2.34, "r2SCAN+rVV10": 3.88}, {"member": "Cu3Au", "r2SCAN": 2.67, "PBEsol": 2.87, "RPBE": 1.849, "r2SCAN+rVV10": 3.28}, {"member": "Ir3Ta", "r2SCAN": 6.12, "PBEsol": 6.32, "RPBE": 5.17, "r2SCAN+rVV10": 6.93}, {"member": "Pt3Ti", "r2SCAN": 4.0, "PBEsol": 4.24, "RPBE": 3.21, "r2SCAN+rVV10": 4.72}], "agreement": {"margin": 0.03, "all methods": {"on_each_member's_sign": {"agree": 9, "disagree": 0}, "on_each_pair's_order": {"agree": 32, "disagree": 2, "too_close_to_tell": 2}}, "PBEsol against r2SCAN": {"on_each_member's_sign": {"agree": 9, "disagree": 0}, "on_each_pair's_order": {"agree": 35, "disagree": 0, "too_close_to_tell": 1}, "mean_difference": 0.211, "mean_absolute_difference_as_percent_of_the_mean_size": 5.6, "mean_absolute_difference_in_changes_between_members_as_percent_of_their_mean_size": 5.6}, "RPBE against r2SCAN": {"on_each_member's_sign": {"agree": 9, "disagree": 0}, "on_each_pair's_order": {"agree": 33, "disagree": 1, "too_close_to_tell": 2}, "mean_difference": -0.825, "mean_absolute_difference_as_percent_of_the_mean_size": 22.1, "mean_absolute_difference_in_changes_between_members_as_percent_of_their_mean_size": 11.2}, "r2SCAN+rVV10 against r2SCAN": {"on_each_member's_sign": {"agree": 8, "disagree": 0}, "on_each_pair's_order": {"agree": 27, "disagree": 1}, "mean_difference": 0.631, "mean_absolute_difference_as_percent_of_the_mean_size": 16.9, "mean_absolute_difference_in_changes_between_members_as_percent_of_their_mean_size": 12.1}}}, {"quantity": "the peak of the rigid traction, in GPa", "methods_and_checks": ["The work of separation is the energy to part the crystal at a cut, per unit area, and so is the sum of the two new faces' energies. The rigid one moves the two sides apart with no atom relaxed, and the traction is its slope with the opening. r²SCAN relaxed a member in VASP 6.6.1 (a patched build), and any other functional is a single point on its structures, strained to its own lattice but for HSE06 and r²SCAN+rVV10. The main method missed its check against published measurements, most of them taken from abstracts or at second hand: Griffith's toughness was off by 64% (1.3 MPa√m) at the median of 12 measured planes of metallic crystals, and too low in 9, as plastic flow adds to the real one, and the order was right in 60% of the pairs whose measurements differ by over 30%. The plane of lowest toughness was one that is seen to cleave most readily in 36 of 47 crystals."], "members": [{"member": "Al3Sc", "r2SCAN": 19.0, "PBEsol": 18.8, "RPBE": 16.3, "r2SCAN+rVV10": 19.6}, {"member": "Ni3Si", "note": "From either of two starts, a single point for PBEsol's value kept under half the moments of the state that it repeats, so it may be another magnetic state's. From either of two starts, a single point for RPBE's value kept under half the moments of the state that it repeats, so it may be another magnetic state's. r²SCAN gave the host's atoms at the faces moments of up to 0.29 μB, though the crystal isn't a magnet. It tends to overstate metals' magnetism.", "r2SCAN": 33.2, "PBEsol": 34.1, "RPBE": 27.5, "r2SCAN+rVV10": 35.2}, {"member": "Ni3Ga", "note": "r²SCAN gives the unstrained Ni3Ga moments of up to 0.38 μB, which lower it by 22 meV an atom. It isn't a ferromagnet, so that was taken as the functional's error, and its own atoms were given no moments.", "r2SCAN": 29.0, "PBEsol": 29.4, "RPBE": 23.0, "r2SCAN+rVV10": 30.7}, {"member": "Ni3Ge", "note": "From either of two starts, a single point for PBEsol's value kept under half the moments of the state that it repeats, so it may be another magnetic state's. From either of two starts, a single point for RPBE's value kept under half the moments of the state that it repeats, so it may be another magnetic state's. r²SCAN+rVV10 gave no result. Its run crashed, or ran out of time or memory. r²SCAN gave the host's atoms at the faces moments of up to 0.33 μB, though the crystal isn't a magnet. It tends to overstate metals' magnetism.", "r2SCAN": 28.5, "PBEsol": 29.2, "RPBE": 22.9}, {"member": "Cu3Pd", "r2SCAN": 22.0, "PBEsol": 24.0, "RPBE": 17.5, "r2SCAN+rVV10": 23.9}, {"member": "Cu3Pt", "r2SCAN": 23.8, "PBEsol": 26.0, "RPBE": 19.3, "r2SCAN+rVV10": 25.8}, {"member": "Cu3Au", "r2SCAN": 19.2, "PBEsol": 21.3, "RPBE": 15.0, "r2SCAN+rVV10": 21.3}, {"member": "Ir3Ta", "r2SCAN": 44.9, "PBEsol": 46.4, "RPBE": 39.5, "r2SCAN+rVV10": 47.2}, {"member": "Pt3Ti", "r2SCAN": 30.6, "PBEsol": 32.5, "RPBE": 26.1, "r2SCAN+rVV10": 32.8}], "agreement": {"margin": 0.3, "all methods": {"on_each_member's_sign": {"agree": 9, "disagree": 0}, "on_each_pair's_order": {"agree": 34, "disagree": 1, "too_close_to_tell": 1}}, "PBEsol against r2SCAN": {"on_each_member's_sign": {"agree": 9, "disagree": 0}, "on_each_pair's_order": {"agree": 34, "disagree": 0, "too_close_to_tell": 2}, "mean_difference": 1.28, "mean_absolute_difference_as_percent_of_the_mean_size": 4.8, "mean_absolute_difference_in_changes_between_members_as_percent_of_their_mean_size": 10.9}, "RPBE against r2SCAN": {"on_each_member's_sign": {"agree": 9, "disagree": 0}, "on_each_pair's_order": {"agree": 34, "disagree": 0, "too_close_to_tell": 2}, "mean_difference": -4.79, "mean_absolute_difference_as_percent_of_the_mean_size": 17.2, "mean_absolute_difference_in_changes_between_members_as_percent_of_their_mean_size": 12.4}, "r2SCAN+rVV10 against r2SCAN": {"on_each_member's_sign": {"agree": 8, "disagree": 0}, "on_each_pair's_order": {"agree": 27, "disagree": 0, "too_close_to_tell": 1}, "mean_difference": 1.85, "mean_absolute_difference_as_percent_of_the_mean_size": 6.7, "mean_absolute_difference_in_changes_between_members_as_percent_of_their_mean_size": 5.3}}}, {"quantity": "Griffith's toughness at its least, in MPa√m", "methods_and_checks": ["The work of separation is the energy to part the crystal at a cut, per unit area, and so is the sum of the two new faces' energies. The rigid one moves the two sides apart with no atom relaxed, and the traction is its slope with the opening. r²SCAN relaxed a member in VASP 6.6.1 (a patched build), and any other functional is a single point on its structures, strained to its own lattice but for HSE06 and r²SCAN+rVV10. The main method missed its check against published measurements, most of them taken from abstracts or at second hand: Griffith's toughness was off by 64% (1.3 MPa√m) at the median of 12 measured planes of metallic crystals, and too low in 9, as plastic flow adds to the real one, and the order was right in 60% of the pairs whose measurements differ by over 30%. The plane of lowest toughness was one that is seen to cleave most readily in 36 of 47 crystals."], "members": [{"member": "Al3Sc", "r2SCAN": 0.74}, {"member": "Ni3Si", "note": "From either of two starts, a single point for PBEsol's value kept under half the moments of the state that it repeats, so it may be another magnetic state's. From either of two starts, a single point for RPBE's value kept under half the moments of the state that it repeats, so it may be another magnetic state's. r²SCAN gave the host's atoms at the faces moments of up to 0.29 μB, though the crystal isn't a magnet. It tends to overstate metals' magnetism.", "r2SCAN": 1.22}, {"member": "Ni3Ga", "note": "r²SCAN gives the unstrained Ni3Ga moments of up to 0.38 μB, which lower it by 22 meV an atom. It isn't a ferromagnet, so that was taken as the functional's error, and its own atoms were given no moments.", "r2SCAN": 0.92}, {"member": "Ni3Ge", "note": "From either of two starts, a single point for PBEsol's value kept under half the moments of the state that it repeats, so it may be another magnetic state's. From either of two starts, a single point for RPBE's value kept under half the moments of the state that it repeats, so it may be another magnetic state's. r²SCAN+rVV10 gave no result. Its run crashed, or ran out of time or memory. r²SCAN gave the host's atoms at the faces moments of up to 0.33 μB, though the crystal isn't a magnet. It tends to overstate metals' magnetism.", "r2SCAN": 1.02}, {"member": "Cu3Pd", "r2SCAN": 0.72}, {"member": "Cu3Pt", "r2SCAN": 0.78}, {"member": "Cu3Au", "r2SCAN": 0.67}, {"member": "Ir3Ta", "r2SCAN": 1.89}, {"member": "Pt3Ti", "r2SCAN": 1.13}]}]}